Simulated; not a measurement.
{"formula": "Mg2Si", "space_group": "Fm-3m", "property": "relaxed structure and ground state", "method": {"name": "SCAN", "program": "VASP 6.6.1", "in_general": "The crystal is relaxed with density functional theory in VASP, a plane-wave PAW code, using SCAN, a meta-GGA functional, with spin. DFT starts from a learned potential's guess (PET-MAD or PET-OMat) where that lies near the starting structure, and from the starting structure too where the guess goes far. A few collinear magnetic orders are tried wherever a moment survives, and the relaxation keeps the starting symmetry unless such an order lowers it. All this is at 0 K, for perfectly ordered crystals, without zero-point energy, spin–orbit coupling, a Hubbard U or long-range dispersion forces. VASP gives the energies, forces and stresses, and our own optimiser moves the atoms and the cell, with the stress corrected for the finite cutoff."}, "structure": {"cell": {"a": 6.314}, "sites": [["Mg", "8c", 0.25, 0.25, 0.25], ["Si", "4a", 0, 0, 0]], "relaxed_in": "SCAN", "starting_structure": "a measured one from the Crystallography Open Database", "before_relaxation": {"space_group": "Fm-3m", "cell": {"a": 6.35}, "sites": [["Mg", "8c", 0.25, 0.25, 0.25], ["Si", "4a", 0, 0, 0]]}}, "values": {"volume_Å3_per_atom": 20.98, "density_g_per_cm3": 2.02, "formation_energy_eV_per_atom": -0.193, "band_gap_eV": 0.43, "least_direct_gap_eV": 2.49, "magnetic_order": "none"}, "measured": ["Measured at an unlisted temperature: a = 6.350 Å (Zeitschrift für Metallkunde 66, 605, 1975; COD 1537740). The relaxed volume is 1.7% smaller."], "notes_on_the_results": {"notes": ["Relaxed Mg₂Si: space group Fm-3m, 3 atoms in the primitive cell, 20.98 Å³ per atom, 2.02 g/cm³", "Neighbours: Mg has 4 Si at 2.73 Å and 6 Mg at 3.16 Å. Si has 8 Mg at 2.73 Å [cube].", "Formation energy: −0.193 eV per atom, from hcp Mg (space group P6_3/mmc) and Si (space group Fd-3m).", "Magnetism: no moments survive from a start with parallel spins.", "Band gap (SCAN): 0.43 eV, indirect, from Γ to X. The least direct gap is 2.49 eV, at X."]}, "run_times": {"this_calculation": ["VASP, SCAN single point, 2 runs (3 atoms): 21 s (4×4×4 k-mesh, spin-polarised, light settings) and 29 s (7×7×7 k-mesh) on 4 vCPUs (AMD EPYC).", "The learned potential PET-OMat, finite-difference Hessian to precondition DFT's relaxation (3 atoms): 11 s on 4 vCPUs (AMD EPYC).", "VASP, SCAN relaxation (3 atoms, 6×6×6 k-mesh, 3 steps): 46 s on 4 vCPUs (AMD EPYC).", "VASP, SCAN single point with band energies (3 atoms, 7×7×7 k-mesh, bands at 136 k-points): 1.8 min on 4 vCPUs (AMD EPYC).", "Together these used 14 vCPU-minutes."]}}